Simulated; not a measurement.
{"formula": "Lu2ZrO5", "space_group": "Cmcm", "property": "point defect", "of": {"defect": "Zr vacancy"}, "method": {"name": "r²SCAN supercell at one k-point, searched from several starting structures in PBEsol, corrected for its size, and set against HSE06's band edges", "program": "VASP 6.6.1, with our DFT code for the band edges and the permittivity, and pydefect 0.10.1 for the correction"}, "notes": ["Charges from +2 to −4 were calculated, in a supercell of 80 atoms whose images lie 10.8 Å apart. There, at one mean-value k-point, away from Γ, VASP relaxed 60 defect structures with PBEsol, and then, with r²SCAN, the best at each charge that the defect held. A relaxation stops, often at its first step in the second functional, once it is predicted to gain under 4 meV more in the first or 8 meV in the second, and that gain is counted. One that runs out of steps may have up to 50 meV left. The size correction (after Kumagai and Oba) uses a static permittivity of 9.3 to 15.4 by axis.", "Each charge's spin was chosen at a k-point that splits degenerate levels, and in PBEsol unless another came close there, so a higher one may be the true one. Only the nearest neighbours are listed, so longer bonds may be left out.", "The remaining notes are on the crystal's structure and ground state.", "The gap in r²SCAN is typically 20 to 30% too narrow, by our tests."], "caution": "Some of these results are doubtful; see the notes after them.", "structure": {"cell": {"a": 4.059, "b": 10.937, "c": 10.772}, "sites": [["Lu", "8f", 0, 0.1397, 0.0641], ["Zr", "4c", 0, 0.8201, 0.25], ["O", "4c", 0, 0.2556, 0.25], ["O", "8f", 0, 0.0481, 0.6182], ["O", "8f", 0, 0.2948, 0.5828]], "relaxed_in": "r²SCAN", "starting_structure": "a calculated one, made by putting other elements into a structure from the Materials Project or the Crystallography Open Database and relaxing it with the learned potential PET-OMat"}, "values": {"stable_charges": null, "transition_levels": null, "formation_energy_with_fermi_level_at_valence_band_top_eV": null, "formation_energy_with_fermi_level_in_mid_gap_eV": null}, "ground_state": {"method": "r²SCAN", "program": "our DFT code", "energy_above_hull_meV_per_atom": 37, "magnetic_order": "none"}, "notes_on_the_results": {"notes": ["The band edges are HSE06's, by our DFT code, 5.8 eV apart. Aligned by the mean electrostatic potential, HSE06's valence-band top lies 0.92 eV below r²SCAN's, and its conduction-band bottom 0.33 eV above r²SCAN's, whose gap is 4.55 eV with the supercell's settings. Unless it is said below, a deep level stays put while those edges move, so its depth changes by that edge's shift.", "The defect's levels aren't settled, since r²SCAN puts Lu's 4f levels so high that they make much of the valence-band top, and would take a hole that belongs elsewhere.", "What follows is what came out all the same, and none of it is settled. As the Fermi level rises through the gap, the defect's charge goes from +2 to +1, then 0, then −1, then −2, then −3, then −4. (+2/+1) lies 0.38 eV above the valence-band top and 5.42 eV below the conduction-band bottom. (+1/0) lies 1.01 eV above the valence-band top and 4.79 eV below the conduction-band bottom. (0/−1) lies 1.33 eV above the valence-band top and 4.47 eV below the conduction-band bottom. (−1/−2) lies 2.14 eV above the valence-band top and 3.66 eV below the conduction-band bottom. (−2/−3) lies 3.00 eV above the valence-band top and 2.80 eV below the conduction-band bottom. (−3/−4) lies 3.15 eV above the valence-band top and 2.65 eV below the conduction-band bottom: its hole traps itself on a single O (one with 2 Lu neighbours). That comes from the closed shell's own orbital, counted from the band edge, which avoids the self-interaction that spreads such a carrier. This level moves with that edge, so HSE06's shift is no part of its depth.", "At a charge of −4, its 6 nearest O (at first 2.02 to 2.20 Å away) move by 0.1 to 0.4 Å outwards. At a charge of −2, one O atom nearby moves 1.7 Å, and then has 1 O at 1.48 Å. At a charge of −1, with one unpaired electron and 93% of the atoms' spin on two O, one O atom nearby moves 1.7 Å, and then has 1 O at 1.36 Å. At a charge of 0, with two unpaired electrons and 64% of the atoms' spin on two O, its 6 nearest O (at first 2.02 to 2.20 Å away) move by up to 0.3 Å outwards and 0.3 Å inwards, and two O have formed a bond of 1.30 Å. At a charge of +1, with one unpaired electron and 89% of the atoms' spin on three O, one O atom nearby moves 2.5 Å, into the empty site, and then has 2 O at 1.37 Å. At a charge of −3 the defect has the trapped hole. 67% of its orbital is on one O, with 16% in all on two Lu and 7% on another O nearby. The first O's 2 bonds to Lu, of 1.99 to 2.03 Å, lengthen by 0.11 Å.", "Formation energy, not settled: 4.36 eV with the Fermi level in mid-gap (5.29 eV at the valence-band top and −6.89 eV at the conduction-band bottom), under the conditions of growth that favour the defect most, with a chemical potential, counted from the element at 0 K, of −9.14 eV for Zr, in equilibrium with O₂ gas at 1000 K and 1 bar, solid Lu₂O₃ from the Materials Project and solid Lu₄Zr₃O₁₂ from the Materials Project. Under the conditions that favour it least, it costs 8.86 eV more. Where the energy is below zero, the defect would form until it had moved the Fermi level. These energies put the crystal 37 meV per atom above its competing phases of other formulas, so it is taken as level with them, which narrows the chemical potentials' range or fixes them.", "At a charge of −3 the defect can capture an electron from the conduction-band bottom, which frees 2.65 eV. Its luminescence isn't settled, since its levels aren't, so these numbers are only for information. The atoms then move, by 3.1 amu^½ Å in mass-weighted distance, and give 1.06 eV to phonons, so the emission peaks at 1.58 eV. Of that relaxation, 0.35 eV is the correction for the cell's size, mostly for the ions' polarisation beyond it. The motion and its forces are only those within the cell. By the forces that set off that motion, the phonons' mean energy is 53 meV, and so the Huang–Rhys factor is 20. That makes the band 0.56 eV wide at half its height in the cold, and 0.64 eV at 300 K. The two states' parabolas cross 0.59 eV up, which is the classical barrier to capture without light. Any error in HSE06's gap passes into these energies.", "At a charge of 0 at least one starting structure didn't settle, or rearranged the whole cell, and is left out. At a charge of −2 or above, the vacancy's holes can bond the anions around it in many ways. So further starting structures brought those anions together, or moved one towards the empty site. The most promising new structures, if any, were also relaxed in r²SCAN, and count where it finds them clearly lower. A still lower one isn't ruled out."], "on_the_method": {"known_error": "This sort of defect wasn't checked systematically, but donors' levels deeper than 0.1 eV were 0.4 eV from measured ones on average, and anion vacancies' 0.6 eV; formation energies were 0.5 eV off for Schottky and Frenkel pairs, nearly all in halides, and a like calculation of neutral oxygen vacancies was 0.8 eV off."}}, "run_times": {"this_property": ["Our DFT code, r²SCAN single point (16 atoms, 48 k-points): 6 s on 4 vCPUs (AMD EPYC 9R45).", "Our DFT code, HSE06 single point with band energies (16 atoms, 24 k-points, bands at 3 k-points): 78 s on 16 vCPUs (AMD EPYC).", "Our DFT code, r²SCAN single point with band energies (16 atoms, 96 k-points, bands at 4 k-points): 17 s on 4 vCPUs (AMD EPYC).", "Our DFT code, r²SCAN DFPT Γ-point phonons, permittivity and Born charges with their ground state (16 atoms, 48 k-points, further k-points of its own for the field's response): 3.4 min on 4 vCPUs (Intel Xeon Platinum 8488C).", "pydefect, finite-size charge corrections, 60 runs: 2 to 7 s each on 4 vCPUs, summing to 2.5 min.", "Its runs, timed or not, include those on the perfect crystal, and any on an element, but not those behind its hull of competing phases."]}}